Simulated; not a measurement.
{"formula": "PbCo3(CO3)4", "space_group": "R32", "property": "magnetic ground state among collinear orders", "method": {"name": "r²SCAN+U (U = 2.3 eV on Co)", "program": "dft", "known_error": "On oxides and halides with a U in our tests, it told rightly whether a magnet has a net moment or is an antiferromagnet in 158 of 184, missed measured ordered moments by 0.3 μB on average, and gave an order to 10 of 11 that really have none. Its competing phases and elements may have used any of our builds. Put on one zero, their energies agreed within 0.13 meV per atom in nine of ten, but about one magnetic run in fifty ended in another state."}, "notes": ["The moments are spins alone, and a site's is that within a sphere whose radius is about 0.4 of its atom's shortest bond.", "A label such as O1 counts that element's sites, in the structure's order.", "The values with spin–orbit coupling rest on a further run, with no atom moved and the spins started along c. All the others leave it out.", "In our tests on oxides, the gap in r²SCAN with a U missed measured ones by 0.5 eV on average, and was about as often too wide as too narrow."], "caution": "Some of these results are doubtful; see the notes after them.", "values": {"magnetic_order": "ferrimagnetic", "kind_of_order_is_decided_in_this_method": false, "net_moment_μB_per_formula_unit": 3.0, "magnetisation_T": 0.16, "site_moments_μB": {"Co": [2.63, -2.63], "O1": [0.04, 0.0], "O2": [0.04, 0.0]}, "with_spin_orbit": {"sizes_of_spin_moments_μB": {"Co": 2.63}, "net_spin_moment_μB_per_formula_unit": 3.0}, "without_it_on_the_same_k_points": {"sizes_of_spin_moments_μB": {"Co": 2.63}, "net_spin_moment_μB_per_formula_unit": 3.0}, "list_of_orders": [{"order": "spins opposed in all of the Co–Co pairs at 3.35 Å and 1/3 at 4.43 Å", "energy_meV_per_magnetic_atom": -0.8}, {"order": "spins opposed in all of the Co–Co pairs at 3.35 Å and all at 4.43 Å", "energy_meV_per_magnetic_atom": -0.8}, {"order": "the ground state's order (spins opposed in 2/3 of the Co–Co pairs at 3.35 Å and 2/3 at 4.43 Å)", "energy_meV_per_magnetic_atom": -0.7}, {"order": "spins opposed in 1/3 of the Co–Co pairs at 3.35 Å and all at 4.43 Å", "energy_meV_per_magnetic_atom": -0.4}, {"order": "parallel spins", "energy_meV_per_magnetic_atom": 0}]}, "structure": {"cell": {"a": 9.641, "c": 7.995}, "sites": [["Pb", "3a", 0, 0, 0], ["Co", "9d", 0.545, 0, 0], ["C", "3b", 0, 0, 0.5], ["C", "9e", 0.4535, 0, 0.5], ["O", "9e", 0.5879, 0, 0.5], ["O", "9e", 0.8662, 0, 0.5], ["O", "18f", 0.0104, 0.2122, 0.1899]], "relaxed_in": "r²SCAN+U (U = 2.3 eV on Co)", "starting_structure": "a calculated one from the Alexandria database"}, "ground_state": {"method": "r²SCAN+U", "program": "dft", "energy_above_hull_meV_per_atom": 34}, "notes_on_the_results": {"notes": ["By their coarse meshes of k-points, the list's energies can be several meV off.", "The lowest orders that were compared lie within 1 meV per magnetic atom of each other, so in this method the crystal would order only below about 10 K, if at all, unless other pairs of spins couple more strongly.", "The magnetic order is undecided, since the lowest states are too close to rank with confidence. One of them has opposed spins and no net moment, and the values are for another. Spins are opposed in 2/3 of the Co–Co pairs at 3.35 Å and in 2/3 at 4.43 Å.", "No state is clearly lower than this one, of those found from ten collinear starts. The list's distances and energies, per Co, are from rougher runs with fewer k-points, on the structure relaxed from parallel spins. With the full k-points, and relaxed only where that promised a gain, this state lies 0.7 meV per Co below parallel spins. Relaxing this order promised next to no gain, so its structure is the one to which the parallel start relaxed. The gap depends on the order: in r²SCAN+U and on the same k-points, another state, with opposed spins and no net moment, has a gap that is 0.17 eV wider. In the rougher runs, an opposed order at −0.8 meV per Co has a gap in r²SCAN+U that is 0.30 eV wider than parallel spins'. The list leaves out further states, from −0.3 up.", "The electrons with a U may settle in several states, and this is the lowest that a search found in this cell."]}}